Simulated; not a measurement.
{"formula": "CoGa2IrO8", "space_group": "Cmmm", "property": "band gap", "method": {"name": "HSE06, without phonons or spin–orbit coupling", "program": "dft", "known_error": "In our tests on 44 magnetic insulators of 3d metals, HSE06 missed the measured gap, mostly an edge of absorption, by 0.7 eV on average, and was usually too wide."}, "notes": ["Whether the gap is direct is judged in the zone of the magnetic cell, which is twice as large as the crystal's primitive cell and folds its bands.", "HSE06 with spin–orbit coupling isn't set up here for magnets.", "Spin–orbit coupling, which is left out, may change this gap.", "An atomic sphere holds only a third to three quarters of a 4d or 5d ion's spin.", "The remaining notes are on the crystal's structure and ground state.", "r²SCAN+U can choose the wrong magnetic order, or give one to a crystal that really has none."], "caution": "Some of these results are doubtful; see the notes after them.", "structure": {"cell": {"a": 6.202, "b": 6.411, "c": 5.959}, "sites": [["Co", "2a", 0, 0, 0], ["Ga", "4l", 0, 0.5, 0.2404], ["Ir", "2d", 0, 0, 0.5], ["O", "4g", 0.2941, 0, 0], ["O", "4h", 0.303, 0, 0.5], ["O", "8n", 0, 0.1878, 0.2456]], "relaxed_in": "r²SCAN+U (U = 2.3 eV on Co)", "starting_structure": "a calculated one from the Alexandria database"}, "values": {"band_gap_eV": 0.77, "gap_type": "indirect", "least_direct_gap_eV": 1.08, "band_gap_with_spin_orbit_eV": null, "sizes_of_the_largest_moments_within_atomic_spheres_μB": {"Co": 0.82, "Ir": 0.33, "O": 0.11}}, "ground_state": {"method": "r²SCAN+U", "program": "dft", "energy_above_hull_meV_per_atom": 84, "band_gap_eV": 0.0, "band_gap_with_spin_orbit_eV": 0.0, "magnetic_order": "antiferromagnetic"}, "notes_on_the_results": {"notes": ["HSE06 can hold up moments and open a false gap in a compound of a 4d or 5d metal that is really a metal, as many ruthenates and molybdates are.", "The structure was relaxed as a metal's, since r²SCAN+U leaves it no gap.", "The remaining notes are on the crystal's structure and ground state.", "The crystal comes out as a metal with its U, which suits insulators: a U favours moments, and an order of charges or orbitals that would open a gap can be missed."]}, "run_times": {"this_property": ["HSE06 single point with band energies, 2 runs (24 atoms, 90 k-points, spin-polarised): 84 s (bands at 9 k-points) and 99 s (bands at 8 k-points) on 16 vCPUs (AMD EPYC).", "HSE06 single point with band energies (24 atoms, 90 k-points, bands at 9 k-points, spin-polarised): 67 s on 32 vCPUs (AMD EPYC).", "PBEsol+U single point, 7 runs (24 atoms, 3×3×3 k-mesh, spin-polarised): 10 to 14 s each on 4 vCPUs (AMD EPYC), summing to 84 s.", "PBEsol+U search for the lowest filling of the orbitals (24 atoms, 3×3×3 k-mesh, spin-polarised, light settings): 2.2 min on 4 vCPUs (AMD EPYC).", "Together these used 99 vCPU-minutes."]}}